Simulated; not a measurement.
{"formula": "Sr2CoWO6", "space_group": "P2_1/c", "property": "Raman spectrum", "method": {"name": "harmonic modes at Γ, from force constants by displacements in r²SCAN+U", "program": "The DFT code, with our own scripts for the modes and their symmetries", "known_error": "In our tests on 11 magnets with a gap, ten of them with a U, half of 62 measured Raman lines were met within 1.2%, and nine in ten within 3.8%."}, "notes": ["Only a few kinds of bond are examined in naming a mode's motion, so it may also stretch others.", "Scattering by magnons is left out.", "The values leave out spin–orbit coupling.", "The remaining notes are on the crystal's structure and ground state.", "In our tests on oxides, the gap in r²SCAN with a U missed measured ones by 0.5 eV on average, and was about as often too wide as too narrow.", "r²SCAN+U can choose the wrong magnetic order, or give one to a crystal that really has none."], "structure": {"cell": {"a": 5.621, "b": 5.612, "c": 9.708, "beta": 125.27}, "sites": [["Sr", "4e", 0.253, 0.0199, 0.7499], ["Co", "2a", 0, 0, 0], ["W", "2d", 0.5, 0, 0.5], ["O", "4e", 0.208, 0.0077, 0.2609], ["O", "4e", 0.2645, 0.7162, 0.0266], ["O", "4e", 0.3146, 0.2363, 0.0284]], "relaxed_in": "r²SCAN+U (U = 2.3 eV on Co and 3 eV on W)", "starting_structure": "a measured one from the Crystallography Open Database"}, "values": {"lines_allowed_by_symmetry": 24, "strongest_line_cm-1": null, "strongest_line_percent_of_area": null, "strongest_line_efficiency_1e-9_per_cm_per_sr": null, "total_efficiency_1e-9_per_cm_per_sr": null, "lines": [{"frequency_cm-1": 78, "symmetry": "Ag", "kinetic_energy_and_motion": "Sr 59%, O 41%"}, {"frequency_cm-1": 89, "symmetry": "Bg", "kinetic_energy_and_motion": "O 84%, Sr 16%"}, {"frequency_cm-1": 103, "symmetry": "Bg", "kinetic_energy_and_motion": "O 86%"}, {"frequency_cm-1": 110, "symmetry": "Ag", "kinetic_energy_and_motion": "Sr 50%, O 50%"}, {"frequency_cm-1": 116, "symmetry": "Bg", "kinetic_energy_and_motion": "Sr 85%, O 15%"}, {"frequency_cm-1": 139, "symmetry": "Ag", "kinetic_energy_and_motion": "Sr 99%"}, {"frequency_cm-1": 142, "symmetry": "Bg", "kinetic_energy_and_motion": "Sr 91%"}, {"frequency_cm-1": 159, "symmetry": "Ag", "kinetic_energy_and_motion": "Sr 81%, O 19%"}, {"frequency_cm-1": 169, "symmetry": "Bg", "kinetic_energy_and_motion": "Sr 84%, O 16%"}, {"frequency_cm-1": 199, "symmetry": "Ag", "kinetic_energy_and_motion": "O 90%"}, {"frequency_cm-1": 225, "symmetry": "Ag", "kinetic_energy_and_motion": "O 99%"}, {"frequency_cm-1": 255, "symmetry": "Bg", "kinetic_energy_and_motion": "O 91%"}, {"frequency_cm-1": 389, "symmetry": "Ag", "kinetic_energy_and_motion": "O 100%"}, {"frequency_cm-1": 406, "symmetry": "Bg", "kinetic_energy_and_motion": "O 100%"}, {"frequency_cm-1": 437, "symmetry": "Bg", "kinetic_energy_and_motion": "O 100%"}, {"frequency_cm-1": 443, "symmetry": "Ag", "kinetic_energy_and_motion": "O 100%"}, {"frequency_cm-1": 448, "symmetry": "Ag", "kinetic_energy_and_motion": "O 100%"}, {"frequency_cm-1": 471, "symmetry": "Bg", "kinetic_energy_and_motion": "O 100%"}, {"frequency_cm-1": 578, "symmetry": "Ag", "kinetic_energy_and_motion": "O 100%; stretches W–O"}, {"frequency_cm-1": 586, "symmetry": "Ag", "kinetic_energy_and_motion": "O 100%; stretches W–O"}, {"frequency_cm-1": 586, "symmetry": "Bg", "kinetic_energy_and_motion": "O 100%; stretches W–O"}, {"frequency_cm-1": 742, "symmetry": "Bg", "kinetic_energy_and_motion": "O 99%; stretches W–O"}, {"frequency_cm-1": 817, "symmetry": "Bg", "kinetic_energy_and_motion": "O 100%; stretches W–O"}, {"frequency_cm-1": 837, "symmetry": "Ag", "kinetic_energy_and_motion": "O 100%; stretches W–O"}], "optical_modes_by_where_symmetry_allows_them": {"Raman": "12Ag + 12Bg", "infrared": "17Au + 16Bu"}}, "ground_state": {"method": "r²SCAN+U", "program": "dft", "energy_above_hull_meV_per_atom": 0, "magnetic_order": "antiferromagnetic"}, "notes_on_the_results": {"notes": ["The lines' areas aren't calculated. The DFT code gives a magnet's only in a GGA, and in PBEsol without a U this one has no gap, or almost none.", "A separate calculation of its harmonic spectrum, by frozen waves, found no imaginary mode at its own wavevectors."]}, "run_times": {"this_property": ["r²SCAN+U finite-difference Γ-point phonons with their ground state (40 atoms, 32 k-points, spin-polarised): 2.8 h on 16 vCPUs (AMD EPYC).", "PBEsol single point (40 atoms, 16 k-points, spin-polarised): 39 s on 4 vCPUs (Intel Xeon).", "Together these used 44 vCPU-hours."]}}